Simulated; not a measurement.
{"formula": "Zr2Ru5SiB2", "space_group": "P4/mbm", "property": "band gap", "method": {"name": "HSE06, without phonons or spin–orbit coupling", "program": "dft", "known_error": "In our tests HSE06 closed several narrow gaps, of up to 0.3 eV, and an optical one of 0.75 eV. A zero can also be false where the real crystal has a lower symmetry."}, "values": {"band_gap_eV": 0.0}, "structure": {"cell": {"a": 9.274, "c": 3.034}, "sites": [["Zr", "4g", 0.1754, 0.6754, 0], ["Ru", "2c", 0, 0.5, 0.5], ["Ru", "8j", 0.0688, 0.2115, 0.5], ["Si", "2a", 0, 0, 0], ["B", "4g", 0.3759, 0.8759, 0]], "relaxed_in": "r²SCAN", "starting_structure": "a calculated one from the Alexandria database"}, "ground_state": {"method": "r²SCAN", "program": "dft", "energy_above_hull_meV_per_atom": 0, "band_gap_eV": 0.0, "magnetic_order": "none"}, "run_times": {"this_property": ["HSE06 single point with band energies (20 atoms, 81 k-points, bands at 11 k-points): 62 s on 16 vCPUs (AMD EPYC)."]}}